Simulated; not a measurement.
{"formula": "AgInS2", "space_group": "I-42d", "property": "barrier to an ion's migration", "of": {"ion": "Ag", "charge": 1, "mechanism": "interstitial", "path": "the easiest"}, "method": {"name": "r²SCAN in a supercell, on paths from nudged elastic bands in the learned potential PET-MAD", "program": "The DFT code, with UPET 0.3.1 and ASE 3.30 for the paths", "known_error": "For insulators' own interstitials we have compared only four barriers with measurements, and plain r²SCAN was 0.2 to 0.4 eV too low for F in three fluorites, and 0.06 for Ag in AgBr."}, "notes": ["The barrier is the least energy, above the lowest form of one isolated interstitial, at which the hops that were found join into an endless path. The energy to make the interstitial, its binding to other defects, and zero-point motion are left out.", "The supercell has 64 atoms and repeats every 11.8 Å, with the crystal's lattice held. The interstitial is made by adding Ag⁺, against a uniform background charge, so no polaron goes with it.", "The potential's own values, the hops' lengths and the size corrections come from structures that the learned potential PET-MAD relaxed and DFT didn't. The potential was trained on r²SCAN, and has no notion of charge.", "Each energy has its own size correction, for the strain between the defect and its periodic copies, which the potential finds in a cell of 320 atoms.", "Fixed settings of the search for hops, unless a run says otherwise: BFGS relaxes the defect's forms to 0.015 eV/Å or for 150 steps, whichever comes first. A band starts with 5 to 9 images between its ends, and has springs of 1 eV/Å² and the improved tangent. FIRE moves it to 0.3 eV/Å or for 25 steps, and then, with its top image climbing and looser limits for the others, to 0.04 eV/Å or for 80 steps. A band that passes a resting place is split there. A top image that hasn't settled is then moved on its own, by BFGS. A hop is given up if its ends relax to other places, if over 0.12 eV/Å is left on its top image, or if an atom jumps over 2.2 Å between images. In a larger cell BFGS relaxes each form and saddle to 0.01 eV/Å or for 110 steps, with a saddle kept from moving along its band. Any band still running 120 minutes into the search is stopped, and so is any relaxation at 180 minutes.", "Fixed settings of DFT's correction of a hop: it takes up to 10 quasi-Newton steps, which start from the potential's force constants and move no atom over 0.2 Å. They end once the next is predicted to change the energy by under 0.02 eV, or 0.06 after the last that is allowed, and that change is added. A saddle whose first forces reach 0.15 eV/Å (rms) is also tested by a step off it, if any step is left.", "The remaining notes are on the crystal's structure and ground state.", "r²SCAN puts Cu's and Ag's filled d levels too high, so such a compound's gap is typically 0.6 to 1.1 eV too narrow, and can close."], "caution": "Some of these results are doubtful; see the notes after them.", "structure": {"cell": {"a": 5.897, "c": 11.328}, "sites": [["Ag", "4a", 0, 0, 0], ["In", "4b", 0, 0, 0.5], ["S", "8d", 0.2618, 0.25, 0.125]], "relaxed_in": "r²SCAN", "starting_structure": "a measured one from the Crystallography Open Database"}, "values": {"barrier_eV": 0.16, "path_crosses_the_crystal": "in all three directions", "hops_calculated_in_DFT": [{"between": "form A and form B", "length_Å": 1.43, "saddle_above_the_lowest_form_eV": 0.11}, {"between": "form B and form B", "atoms_move_by_Å": [2.69, 1.76, 1.27], "saddle_above_the_lowest_form_eV": 0.16}, {"between": "form A and form B", "atoms_move_by_Å": [2.28, 1.39, 1.27], "saddle_above_the_lowest_form_eV": 0.16}, {"between": "form B and form C", "atoms_move_by_Å": [1.81, 1.76], "saddle_above_the_lowest_form_eV": 0.19}, {"between": "form B and form C", "atoms_move_by_Å": [1.27, 1.18], "saddle_above_the_lowest_form_eV": 0.19}, {"between": "form A and form C", "atoms_move_by_Å": [1.56, 1.41], "saddle_above_the_lowest_form_eV": 0.19}, {"between": "form B and form B", "atoms_move_by_Å": [1.91, 1.76, 1.27], "saddle_above_the_lowest_form_eV": 0.2}], "energy_above_the_lowest_form_eV": {"form A": 0.0, "form B": 0.1}, "neighbours_of_the_ion_that_moves_farthest": {"at_the_limiting_saddle": "3 S at 2.41 to 2.64 Å and 2 In at 3.07 to 3.53 Å", "nearest_other_atom_there": "Ag at 2.76 Å", "nearest_S_there_had_they_not_moved": "2.19 to 2.54 Å"}, "size_correction_in_the_barrier_eV": -0.05, "by_the_learned_potential_alone": {"barrier_eV": 0.16, "energies_along_the_limiting_hop_without_size_correction_eV": [0.06, 0.13, 0.21, 0.16, 0.14, 0.15, 0.16, 0.11, 0.06], "limiting_hop_bows_by_Å": 0.5}}, "ground_state": {"method": "r²SCAN", "program": "dft", "energy_above_hull_meV_per_atom": 0, "magnetic_order": "none"}, "notes_on_the_results": {"notes": ["As the potential relaxes it, without DFT, the interstitial can rest in several forms. Form A is a pair of Ag atoms 2.77 Å apart, in place of one on a site of Ag. Form B, which is 0.08 eV higher, is a pair of Ag atoms 2.75 Å apart, in place of one on a site of Ag. Form C, which is 0.15 eV higher, is at (0.00, 0.00, 0.20), with 4 S at 2.49 to 2.87 Å and 3 In at 3.21 to 3.50 Å.", "For the lowest interstitial, the other form and 3 of the other saddles, DFT's energy is that of a structure which the potential relaxed and DFT didn't, since DFT's forces on it were already small.", "On the potential's interstitial and saddle, r²SCAN found forces of 0.04 eV/Å (rms). Relaxing the saddle in r²SCAN moved atoms by up to 0.11 Å. That took 1 step for the saddle.", "In the supercell the potential has 0.17 eV for the saddle that limits its own easiest path, and on the same structures, with no atom moved, a second potential, PET-OMat, has 0.23 eV.", "The search follows a limited number of forms and hops, and can miss a lower path. Of 22 candidate hops, 19 were followed to a saddle, and 4 of those proved to be several hops in a row."]}, "run_times": {"this_property": ["The learned potential PET-MAD, relaxations and nudged elastic bands for an interstitial's hops (65 atoms, at least 19 paths, minima and saddles relaxed again with 321 atoms): 10 min on 16 vCPUs (Intel Xeon).", "The learned potential PET-MAD, finite-difference Hessian to precondition DFT's steps, 9 runs (65 atoms): 48 to 62 s each on 4 vCPUs (AMD EPYC), summing to 8.4 min.", "r²SCAN single point, 13 runs (65 atoms, 4 k-points, charged cell): 10 to 25 s each on 16 vCPUs (AMD EPYC), summing to 3.1 min.", "Together these used 4.2 vCPU-hours."]}}